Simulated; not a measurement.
{"series": "Pd on C's site in different crystals, at a charge of +2, as a scatterer of heat", "what_changes": "the host, in order of its own conductivity", "about": "These values are gathered from the members' own records, and the series may have further members that aren't given here. A pair of members is compared in the methods that have both. The methods disagree on it if two put it in opposite orders, each by more than any stated margin, and it's otherwise too close to tell if one is within that margin. Signs are counted likewise. A percentage is null where the mean size is within the margin. Agreement between methods doesn't show that they're right.", "quantities": [{"quantity": "the thermal resistivity that 1e20 defects per cm³ add at 300 K, in m K/kW", "methods_and_checks": ["Each value is from VASP's force constants in that method, our T-matrix for one defect, and phono3py's Boltzmann equation, with our own sum over the three lowest branches. HSE06 and PBEsol take part of their force constants from r²SCAN, so the three aren't independent. Scattering by free carriers is left out, and for dopants that give them the measured added resistivity is typically four times r²SCAN's. For other impurities r²SCAN's is typically off by a factor of 1.6, either way. Both missed our pass mark of 1.5. Defects nearly always lower the conductivity, so the tally of signs says little here."], "members": [{"member": "4H-SiC", "note": "It's at 2b (0.3333, 0.6667, 0.4381).", "r²SCAN": 4.13, "HSE06": 3.98, "PBEsol": 4.29}, {"member": "3C-SiC", "r²SCAN": 3.45, "HSE06": 3.38, "PBEsol": 3.61}, {"member": "diamond", "r²SCAN": 1.46, "HSE06": 1.35, "PBEsol": 1.45}], "agreement": {"all methods": {"on_each_member's_sign": {"agree": 3, "disagree": 0}, "on_each_pair's_order": {"agree": 3, "disagree": 0}}, "HSE06 against r²SCAN": {"on_each_member's_sign": {"agree": 3, "disagree": 0}, "on_each_pair's_order": {"agree": 3, "disagree": 0}, "mean_difference": -0.11, "mean_absolute_difference_as_percent_of_the_mean_size": 3.7, "mean_absolute_difference_in_changes_between_members_as_percent_of_their_mean_size": 3.0}, "PBEsol against r²SCAN": {"on_each_member's_sign": {"agree": 3, "disagree": 0}, "on_each_pair's_order": {"agree": 3, "disagree": 0}, "mean_difference": 0.103, "mean_absolute_difference_as_percent_of_the_mean_size": 3.7, "mean_absolute_difference_in_changes_between_members_as_percent_of_their_mean_size": 6.4}}}, {"quantity": "the fall in the conductivity, as a mean over directions, at 300 K with 1e20 defects per cm³, in per cent", "methods_and_checks": ["Each value is from VASP's force constants in that method, our T-matrix for one defect, and phono3py's Boltzmann equation, with our own sum over the three lowest branches. HSE06 and PBEsol take part of their force constants from r²SCAN, so the three aren't independent. Scattering by free carriers is left out, and for dopants that give them the measured added resistivity is typically four times r²SCAN's. For other impurities r²SCAN's is typically off by a factor of 1.6, either way. Both missed our pass mark of 1.5. Defects nearly always lower the conductivity, so the tally of signs says little here."], "members": [{"member": "4H-SiC", "note": "It's at 2b (0.3333, 0.6667, 0.4381).", "r²SCAN": 63.0, "HSE06": 64.4, "PBEsol": 64.0}, {"member": "3C-SiC", "r²SCAN": 62.2, "HSE06": 63.6, "PBEsol": 62.6}, {"member": "diamond", "r²SCAN": 76.6, "HSE06": 77.3, "PBEsol": 76.3}], "agreement": {"margin": 1.0, "all methods": {"on_each_member's_sign": {"agree": 3, "disagree": 0}, "on_each_pair's_order": {"agree": 2, "disagree": 0, "too_close_to_tell": 1}}, "HSE06 against r²SCAN": {"on_each_member's_sign": {"agree": 3, "disagree": 0}, "on_each_pair's_order": {"agree": 2, "disagree": 0, "too_close_to_tell": 1}, "mean_difference": 1.17, "mean_absolute_difference_as_percent_of_the_mean_size": 1.7, "mean_absolute_difference_in_changes_between_members_as_percent_of_their_mean_size": 4.9}, "PBEsol against r²SCAN": {"on_each_member's_sign": {"agree": 3, "disagree": 0}, "on_each_pair's_order": {"agree": 2, "disagree": 0, "too_close_to_tell": 1}, "mean_difference": 0.367, "mean_absolute_difference_as_percent_of_the_mean_size": 0.8, "mean_absolute_difference_in_changes_between_members_as_percent_of_their_mean_size": 9.0}}}, {"quantity": "the guest's mean stiffness against being moved alone, as a change in per cent from that of the atom that it replaces", "methods_and_checks": ["Each value is from VASP's force constants in that method, our T-matrix for one defect, and phono3py's Boltzmann equation, with our own sum over the three lowest branches. HSE06 and PBEsol take part of their force constants from r²SCAN, so the three aren't independent. Scattering by free carriers is left out, and for dopants that give them the measured added resistivity is typically four times r²SCAN's. For other impurities r²SCAN's is typically off by a factor of 1.6, either way. Both missed our pass mark of 1.5."], "members": [{"member": "4H-SiC", "note": "It's at 2b (0.3333, 0.6667, 0.4381).", "r²SCAN": -29.0, "HSE06": -35.0, "PBEsol": -30.0}, {"member": "3C-SiC", "r²SCAN": -29.0, "HSE06": -35.0, "PBEsol": -30.0}, {"member": "diamond", "r²SCAN": -14.0, "HSE06": -20.0, "PBEsol": -15.0}], "agreement": {"margin": 2.0, "all methods": {"on_each_member's_sign": {"agree": 3, "disagree": 0}, "on_each_pair's_order": {"agree": 2, "disagree": 0, "too_close_to_tell": 1}}, "HSE06 against r²SCAN": {"on_each_member's_sign": {"agree": 3, "disagree": 0}, "on_each_pair's_order": {"agree": 2, "disagree": 0, "too_close_to_tell": 1}, "mean_difference": -6.0, "mean_absolute_difference_as_percent_of_the_mean_size": 25.0, "mean_absolute_difference_in_changes_between_members_as_percent_of_their_mean_size": 0.0}, "PBEsol against r²SCAN": {"on_each_member's_sign": {"agree": 3, "disagree": 0}, "on_each_pair's_order": {"agree": 2, "disagree": 0, "too_close_to_tell": 1}, "mean_difference": -1.0, "mean_absolute_difference_as_percent_of_the_mean_size": 4.2, "mean_absolute_difference_in_changes_between_members_as_percent_of_their_mean_size": 0.0}}}]}